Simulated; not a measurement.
{"formula": "Ca(OH)2", "space_group": "P-3m1", "property": "a structure, formation energy and energy above competing phases from up to four learned potentials", "method": {"name": "a look by learned potentials, starting from the crystal as relaxed in r²SCAN+rVV10", "program": "UPET 0.3.1; MACE 0.3.16; ASE 3.30", "run_in": "the learned potential PET-MAD", "as_run": ["Learned potentials relaxed the crystal again, with its symmetry kept, so the structure and all values here come from their relaxations and not from DFT's. They give no moments and no gap. This is PET-MAD's structure."], "in_general": "Up to four learned potentials, and not DFT, relax the crystal, its elements and its likeliest competing phases: PET-MAD 1.6 and PET-OMATPES, which learned r²SCAN, and PET-OMat and MACE-MPA-0, which learned PBE. The first that suits it gives the values. None has dispersion or tells magnetic orders apart. For nine in ten dense, nonmagnetic crystals, volume was within 1% of r²SCAN's, and energy above competing phases within 25 meV per atom. ASE relaxes each structure, and our own scripts compare their energies. A gas is taken as a solid, with a fixed correction to r²SCAN's gas in the potentials that learned that functional.", "caveats": ["This crystal's bonds form no network in three dimensions. If its parts are held together only weakly, the volume can be far off, since the energy then changes little with the gaps between them and no potential has dispersion."]}, "notes": ["potential | learned from | space group | volume (Å³ per atom) | formation energy (eV per atom) | height above the lowest mixture (meV per atom) | height above the formula's lowest other listed structure (meV per atom)", "This crystal's bonds form no network in three dimensions. If its parts are held together only weakly, the volume can be far off, since the energy then changes little with the gaps between them and no potential has dispersion.", "Fixed settings of the potentials' relaxations of a crystal and its competing phases, unless a run says otherwise: BFGS moves the atoms and the cell together, in steps of up to 0.15 Å, until the forces are under 0.003 eV/Å or ten energies in a row lie within 0.04 meV per atom. It stops after 300 steps, or fewer in a cell of over 20 atoms, and has then settled only if its energy moved by under 2 meV per atom in the last fifth of those steps."], "structure": {"cell": {"a": 3.568, "c": 4.762}, "sites": [["Ca", "1a", 0, 0, 0], ["O", "2d", "1/3", "2/3", 0.2402], ["H", "2d", "1/3", "2/3", 0.4426]], "relaxed_in": "r²SCAN+rVV10", "starting_structure": "a measured one from the Crystallography Open Database"}, "values": {"volume_in_a_learned_potential_at_its_own_relaxed_structure_in_Å³_per_atom": 10.81, "formation_energy_in_a_learned_potential_at_its_own_relaxed_structures_in_eV_per_atom": -2.022, "energy_above_competing_phases_in_a_learned_potential_at_its_own_relaxed_structures_in_meV_per_atom": -43}, "notes_on_the_results": {"notes": ["Learned potentials relaxed the crystal again, with its symmetry kept, so the structure and all values here come from their relaxations and not from DFT's. They give no moments and no gap. This is PET-MAD's structure.", "Relaxed Ca(OH)₂: space group P-3m1, 5 atoms in the primitive cell, 10.81 Å³ per atom, 2.28 g/cm³", "{\"group\": \"P-3m1\", \"cell\": {\"a\": 3.587, \"c\": 4.848}, \"sites\": [[\"Ca\", \"1a\", 0, 0, 0], [\"O\", \"2d\", \"1/3\", \"2/3\", 0.2364], [\"H\", \"2d\", \"1/3\", \"2/3\", 0.4348]]}", "Neighbours: Ca has 6 O at 2.37 Å [CaO₆ octahedron, angles 81 to 99°]. O has 1 H at 0.96 Å and 3 Ca at 2.37 Å. H has 1 O at 0.96 Å, and faces 3 O at 2.61 Å (O–H···O 128°). The shortest Ca–Ca distance is 3.59 Å.", "The strongest bonds, judged by their lengths, form layers, and the shortest contact between those is H–H at 2.17 Å. Between atoms other than H it is O–O at 3.29 Å.", "PET-MAD | r²SCAN | P-3m1 | 10.81 | −2.022 | −43 | −16", "PET-OMATPES | r²SCAN | P-3m1 | 10.69 | −1.998 | −41 | −12", "PET-OMat | PBE | P-3m1 | 11.21 | −1.888 | −40 | −21", "MACE-MPA-0 | PBE | P-3m1 | 11.53 | −1.849 | −36 | −9", "Each potential's energies are on its own scale. It relaxed the elements too, and the listed phases that were likeliest to compete: 9 compounds of other formulas and 2 other structures of this formula. In PET-MAD the energy above these competing phases is −43 meV per atom, which is the height above the mixture.", "In PET-MAD and PET-OMATPES, the lowest mixture is 60% Ca₃O(OH)₄ (structure by analogy, space group P-3m1) and 40% Ca(OH)₂·H₂O (structure by analogy, space group Pmc2_1), by atoms. In PET-OMat, it is 80% Ca₃O(OH)₄ (structure by analogy, space group P-3m1) and 20% H₂O (from the Materials Project, space group P6_3cm), by atoms. In MACE-MPA-0, it is 80% Ca₃O(OH)₄ (structure by analogy, space group P-3m1) and 20% H₂O (from the Materials Project, space group Cmc2_1), by atoms. In each potential, the formula's lowest other listed structure is Ca(OH)₂ (structure by analogy, space group Pnma).", "Relaxing the crystal took 14 steps in PET-MAD, 16 steps in PET-OMATPES (from PET-MAD's result), 18 steps in PET-OMat and 17 steps in MACE-MPA-0."]}, "run_times": {"this_calculation": ["The learned potentials MACE-MPA-0, PET-MAD, PET-OMat and PET-OMATPES, relaxation in each, 18 runs: from 20 s (4 atoms) to 97 s (36 atoms) on 4 vCPUs, summing to 14 min."]}}